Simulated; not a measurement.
{"formula": "BiCu3Ni4O12", "space_group": "Im-3", "property": "electric field gradients and quadrupole couplings", "method": {"name": "r²SCAN+U (U = 3 eV on Cu and 2.4 eV on Ni)", "program": "our DFT code", "known_error": "In our tests on 74 crystals, none a known magnet or with a U, 83 quadrupole couplings lay typically 10% from the measured ones, but small ones can be far off, and in four salts with nearly degenerate d orbitals Fe's Mössbauer splittings were mostly 1.6 to 3 times too large."}, "notes": ["The gradients are for atoms at rest. Vzz is the tensor's principal value of largest size. A coupling is the size of eQVzz/h, for the isotope's tabulated quadrupole moment Q (Stone, IAEA, INDC(NDS)-0833, 2021).", "Spin–orbit coupling is left out, which can move the gradients at and beside Bi. In our tests it moved some heavy elements' by next to nothing, and Bi's in Bi₂Se₃ by over half.", "The gradient at Ni is less sure than the known error says. In our repeats of gradients over 0.3 × 10²¹ V/m² that passed our other checks, our DFT code's and VASP's sizes differed by over a quarter at 17 of 48 sites of Ni and 12 of 44 of Ir, against 4% of all others.", "The gradients are those of the magnetic state, whose order, uneven filling of the orbitals or slight distortion can give a site a gradient or an asymmetry that the structure's symmetry forbids. Where it makes a site's atoms differ, the largest is given. An NQR line leaves out the hyperfine field of that order, which would split it.", "The remaining notes are on the crystal's structure and ground state.", "r²SCAN+U can choose the wrong magnetic order, or give one to a crystal that really has none."], "caution": "Some of these results are doubtful; see the notes after them.", "structure": {"cell": {"a": 7.234}, "sites": [["Bi", "2a", 0, 0, 0], ["Cu", "6b", 0, 0.5, 0.5], ["Ni", "8c", 0.25, 0.25, 0.25], ["O", "24g", 0, 0.1735, 0.3107]], "relaxed_in": "r²SCAN+U (U = 3 eV on Cu and 2.4 eV on Ni)", "starting_structure": "a calculated one from the Alexandria database"}, "values": {"sites": {"Bi": {"Vzz_1e21_V_per_m2": 0.0}, "Cu": {"Vzz_1e21_V_per_m2": -12.6, "asymmetry": 0.18, "Vzz_axis": "along ⟨100⟩", "isotope": "63Cu", "quadrupole_coupling_size_MHz": 67.0, "highest_NQR_line_MHz": 33.7}, "Ni": {"Vzz_1e21_V_per_m2": -1.38, "asymmetry": 0.0, "isotope": "61Ni", "quadrupole_coupling_size_MHz": 5.41, "highest_NQR_line_MHz": 2.7}, "O": {"Vzz_1e21_V_per_m2": -13.1, "asymmetry": 0.09, "isotope": "17O", "quadrupole_coupling_size_MHz": 8.11, "highest_NQR_line_MHz": 2.43}}}, "ground_state": {"method": "r²SCAN+U", "program": "our DFT code", "energy_above_hull_meV_per_atom": 56, "magnetic_order": "ferromagnetic"}, "notes_on_the_results": {"notes": ["By Löwdin's projections, Cu's d orbitals hold 9.20 electrons, and dxy + dx²−y² − (dxz + dyz)/2 − dz² is −0.68, with z along the axis of Vzz. These counts move charge from anions to cations, so they compare only between sites with like neighbours, and to about 0.03 electron. A positive imbalance makes Vzz more positive, but uneven p orbitals, which aren't counted, often outweigh it.", "At Ni and O, a coarser mesh of k-points may change the gradient by up to a quarter, or by 0.04 × 10²¹ V/m² where it is small.", "The remaining notes are on the crystal's structure and ground state.", "The Ni ions lie on a symmetry axis and, by a rough count from the net moment, may have their d level partly filled, and no run started from a Jahn–Teller distortion that alternates from ion to ion. So r²SCAN+U could have missed a gap that needs such a distortion, or an order of the orbitals or charges.", "The electrons with a U may settle in several states, and this is the lowest that a search found in this cell.", "The crystal comes out as a metal with its U, which suits insulators: a U favours moments, and an order of charges or orbitals that would open a gap can be missed."]}, "run_times": {"this_property": ["Our DFT code, r²SCAN+U single point with electric field gradients, 2 runs (20 atoms, spin-polarised): 32 s (8×8×8 k-mesh) and 43 s (10×10×10 k-mesh) on 16 vCPUs (AMD EPYC).", "Our DFT code, r²SCAN+U single point (20 atoms, 8×8×8 k-mesh, spin-polarised): 32 s on 16 vCPUs (AMD EPYC).", "Together these used 29 vCPU-minutes."]}}